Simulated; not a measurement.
{"formula": "Li5YO4", "space_group": "P2/m", "property": "orbital make-up of the electronic states", "method": {"name": "r²SCAN, with Löwdin's projections of the states", "program": "our DFT code", "known_error": "In our tests on 61 crystals, our DFT code and VASP agreed within 0.05 eV on a centre and 1 point on a share nine times in ten, but another choice of orbitals often changes a share by 10 to 60% of itself, and typically moves a centre by 0.1 eV, or by 0.3 for an early metal's d and 0.7 for a metal's p."}, "notes": ["Our DFT code projects the states on free atoms' orbitals, made orthogonal by Löwdin's method, and our own script averages over energy, so counts and shares are approximate.", "A shell's centre is the mean energy of the middle 80% of its filled states, over all its element's atoms, and its marks are the means around their 10% and 90% points. Its count includes its share of the bonds, so a formally empty shell has one too.", "What a shell has below the lowest energy that is counted, as in the 2s bands of N, O and F, is left out, so its count can be short.", "Energies are from the valence-band top, and states are counted down to −12 eV. A shell may have gaps between its marks, so its centre is a mean and needn't be a level. Weight in a distant band can pull a mark far out, and the centre too.", "The shares of the highest filled and the lowest empty state are means over any states that are degenerate with them. Those within 0.3 eV can differ, since a flatter band nearby can outweigh that state.", "The rest of the states lies in shells that aren't named, such as most elements' outer s, or in no orbital, as between the atoms. Most metals' empty p shells aren't projected on, so their neighbours' counts and shares take in part of that weight.", "The d shell of Y is wide enough to take in part of the neighbours' states, so its weight in the filled states can be too high.", "The remaining notes are on the crystal's structure and ground state.", "The gap in r²SCAN is typically 20 to 30% too narrow, by our tests."], "values": {"filled_shells": {"Y 4d": {"electrons_per_atom": 1.3, "centre_eV": -2.09, "lower_mark_eV": -2.8, "upper_mark_eV": -1.0}, "O 2p": {"electrons_per_atom": 5.3, "centre_eV": -1.34, "lower_mark_eV": -2.5, "upper_mark_eV": -0.4}}, "shares_within_0.3_eV_of_the_valence_band_top_percent": {"O 2p": 96, "Y 4d": 1, "the rest": 3}, "shares_within_0.3_eV_of_the_conduction_band_bottom_percent": {"Y 4d": 79, "O 2p": 11, "the rest": 10}, "shares_of_the_highest_filled_state_percent": {"O 2p": 97, "the rest": 3}, "shares_of_the_lowest_empty_state_percent": {"Y 4d": 77, "O 2p": 9, "the rest": 13}}, "structure": {"cell": {"a": 5.322, "b": 3.307, "c": 5.525, "beta": 91.37}, "sites": [["Li", "1a", 0, 0, 0], ["Li", "2m", 0.3945, 0, 0.6884], ["Li", "2n", 0.3572, 0.5, 0.144], ["Y", "1f", 0, 0.5, 0.5], ["O", "2m", 0.2364, 0, 0.3296], ["O", "2n", 0.2685, 0.5, 0.8181]], "relaxed_in": "r²SCAN", "starting_structure": "a calculated one from the Open Quantum Materials Database"}, "ground_state": {"method": "r²SCAN", "program": "our DFT code", "energy_above_hull_meV_per_atom": 39, "magnetic_order": "none"}, "run_times": {"this_property": ["Our DFT code, r²SCAN single point with density of states (10 atoms, 200 k-points, 1,870-point k-mesh for the density of states): 8 s on 16 vCPUs (Intel Xeon)."]}}